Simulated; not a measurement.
{"formula": "Zn4AsPI2", "space_group": "I-4", "property": "orbital make-up of the electronic states", "method": {"name": "r²SCAN+rVV10, with Löwdin's projections of the states", "program": "our DFT code", "known_error": "In our tests on 61 crystals, our DFT code and VASP agreed within 0.05 eV on a centre and 1 point on a share nine times in ten, but another choice of orbitals often changes a share by 10 to 60% of itself, and typically moves a centre by 0.1 eV, or by 0.3 for an early metal's d and 0.7 for a metal's p."}, "notes": ["Our DFT code projects the states on free atoms' orbitals, made orthogonal by Löwdin's method, and our own script averages over energy, so counts and shares are approximate.", "A shell's centre is the mean energy of the middle 80% of its filled states, over all its element's atoms, and its marks are the means around their 10% and 90% points. Its count includes its share of the bonds, so a formally empty shell has one too.", "In our tests against measurement (in arXiv:1505.05245 and arXiv:2007.11150), r²SCAN put the d states of Zn and Cd 1.6 to 3.2 eV too high.", "Energies are from the valence-band top, and states are counted down to −17 eV. A shell may have gaps between its marks, so its centre is a mean and needn't be a level. Weight in a distant band can pull a mark far out, and the centre too.", "The shares of the highest filled and the lowest empty state are means over any states that are degenerate with them. Those within 0.3 eV can differ, since a flatter band nearby can outweigh that state.", "These states are calculated without spin–orbit coupling, which would split I 5p.", "The remaining notes are on the crystal's structure and ground state.", "The gap in r²SCAN+rVV10 is typically 20 to 30% too narrow, by our tests.", "With spin–orbit coupling a gap in r²SCAN+rVV10 is usually too narrow, so it needn't be nearer the real one than the gap without."], "caution": "Some of these results are doubtful; see the notes after them.", "values": {"filled_shells": {"Zn 3d": {"electrons_per_atom": 10.0, "centre_eV": -6.55, "lower_mark_eV": -6.8, "upper_mark_eV": -6.2}, "As 4s": {"electrons_per_atom": 1.8, "centre_eV": -10.28, "lower_mark_eV": -10.8, "upper_mark_eV": -5.8}, "As 4p": {"electrons_per_atom": 4.7, "centre_eV": -1.78, "lower_mark_eV": -5.2, "upper_mark_eV": -0.4}, "P 3p": {"electrons_per_atom": 4.7, "centre_eV": -2.08, "lower_mark_eV": -5.5, "upper_mark_eV": -0.5}, "I 5p": {"electrons_per_atom": 5.6, "centre_eV": -2.97, "lower_mark_eV": -4.9, "upper_mark_eV": -1.2}}, "shares_within_0.3_eV_of_the_valence_band_top_percent": {"As 4p": 36, "P 3p": 27, "I 5p": 26, "Zn 3d": 5, "the rest": 7}, "shares_within_0.3_eV_of_the_conduction_band_bottom_percent": {"As 4s": 11, "I 5p": 3, "P 3p": 2, "As 4p": 2, "Zn 3d": 1, "the rest": 81}, "shares_of_the_highest_filled_state_percent": {"As 4p": 32, "I 5p": 32, "P 3p": 26, "Zn 3d": 5, "the rest": 5}, "shares_of_the_lowest_empty_state_percent": {"As 4s": 13, "Zn 3d": 1, "the rest": 87}}, "structure": {"cell": {"a": 5.949, "c": 11.752}, "sites": [["Zn", "8g", 0.1697, 0.2564, 0.1272], ["As", "2a", 0, 0, 0], ["P", "2c", 0, 0.5, 0.25], ["I", "2b", 0, 0, 0.5], ["I", "2d", 0, 0.5, 0.75]], "relaxed_in": "r²SCAN+rVV10", "starting_structure": "a calculated one from the Open Quantum Materials Database"}, "ground_state": {"method": "r²SCAN+rVV10", "program": "our DFT code", "energy_above_hull_meV_per_atom": 2, "magnetic_order": "none"}, "notes_on_the_results": {"notes": ["The rest of the states lies in shells that aren't named, such as most elements' outer s, or in no orbital, as between the atoms. At the conduction-band bottom it is so large that the named shells are a poor description. Most metals' empty p shells aren't projected on, so their neighbours' counts and shares take in part of that weight."]}, "run_times": {"this_property": ["Our DFT code, r²SCAN+rVV10 single point with density of states (8 atoms, 5×5×5 k-mesh, 11×11×11 k-mesh for the density of states): 38 s on 16 vCPUs (Intel Xeon)."]}}